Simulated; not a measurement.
{"title": "Dissociative adsorption, on bare Mo(110): GaMe₃ dissociates at its bond to Me", "sort": "dissociative adsorption", "process": "Steps of this sort occur in chemical vapour and atomic layer deposition. These molecules and this surface are one of many combinations that were calculated for comparison, and need not be a working process.", "equation": "GaMe₃ → GaMe₂* + Me*", "notation": "A star marks what is bound to the surface. Me is methyl.", "surface": "bare Mo(110)", "molecules": ["GaMe₃, trimethylgallium (TMGa)"], "series": [{"series": "on several surfaces: GaMe₃ dissociates at its bond to Me", "what_changes": "the surface", "here": "bare Mo(110)"}, {"series": "on bare Mo(110): MMe₃ dissociates at its bond to Me", "what_changes": "the central atom M", "here": "Ga"}], "method": {"slab": "The slab was cut from the bulk crystal, with 4 atomic layers. The lowest 2 are held at the bulk's places. The cell has r²SCAN+rVV10's own lattice constants. For this record DFT relaxed all but the 32 held atoms of the slab's 64 (Mo₆₄), in a periodic cell of 10.89 by 10.89 Å at 109° (1.12 nm²) that is 25 Å high.", "dft": "Plane-wave PAW DFT in our DFT code, with a cutoff of 510 eV (around which the plane waves fade out), a 3×3 mesh of k-points centred on Γ, Gaussian smearing of 0.2 eV and a dipole correction. Each gas is one molecule in a box, at the same cutoff. Structures were converged on r²SCAN+rVV10's own forces, to 0.03 eV/Å unless a doubt says otherwise, by our optimiser, in which a learned potential only chooses the next point. Each energy is then a single point with a search for lower electronic states, magnetic ones included. The values in rev-vdW-DF2 and RPBE are such single points on r²SCAN+rVV10's structures, and not those methods' own minima or saddles. RPBE has no dispersion term, so can put a state that dispersion binds, as it does a large adsorbed molecule, far too high.", "search": "Paths were searched with the potential PET-MAD (PET-MAD-S 1.6, learned from r²SCAN without spin), with D3(BJ) added. From 4 choices of reacting atoms it relaxed 224 poses with the bonds half made, tried to climb from 38 of them to saddles, and drove the bonds from 20 other starts, and found 18 paths, repeats included. The choices were of these sorts: over one Mo atom; with the molecule's Ga brought to a Mo atom bonded to ten Mo, and its C to a Mo atom bonded to ten Mo. A second learned potential made 157 further searches for saddles and relaxed 200 poses of the adsorbed gas. The path that is given began as the second potential's proposal. 7 of the lowest paths were then tried in DFT. The record gives one that runs downhill from the gas if there is one, and otherwise the lowest, preferring those without side reactions. Each saddle has a negative curvature in DFT, and was followed down on both sides. A lower path, or another reaction altogether, may exist. Any barrier between the gas and the path's start wasn't searched for in DFT.", "zero_point_terms": "They are harmonic, from the vibrations of 15 atoms at and around the reacting bonds, with all the others held. Each is for r²SCAN+rVV10's own states, and needn't suit a method whose value is between others.", "warnings": "The optimiser's points go through the program's interface for dynamics, which can warn of a trajectory's energy whenever the search jumps to an unrelated structure. A real change of electronic state at a given structure shows against its single point, and is then listed as a doubt."}, "known_errors": ["This sort of step missed our check against measurements. Against 10 barriers from the gas to the dissociation of H₂, CH₄ and NH₃ on elemental metals, derived from experiments, r²SCAN+rVV10 was off by 0.34 eV on average (55% of their mean size), and too low in 9. Of 24 differences over 0.3 eV between those cases, r²SCAN+rVV10 had the right sign in 24, and was off by 0.26 eV (35%) on average. Most of the references are for a rigid face, where ours relaxes. That of H₂ on Ru is on the way in from the gas, where ours is a later saddle. No precursor was checked.", "In 97 random steps of this kind, searched with one potential, a second search with twice the tries found a path more than 0.1 eV lower, or one with no barrier, in 16, where barriers averaged 0.9 eV. Three slower ones hadn't ended, and neither search can find a mechanism that wasn't among its routes.", "On our structures, mostly of non-metals, VASP's single points repeated 133 of r²SCAN+rVV10's barriers to 0.008 eV on average (1% of their mean size), and 159 reaction energies to 0.012 eV (1%). A finer k-mesh moved such values by under 0.01 eV on average (under 1%), and by 0.17 eV at most.", "Energies are electronic ones, extrapolated to no smearing, with no zero-point, thermal or entropy terms and no spin–orbit coupling. They hold for this slab and coverage, and the slab's size wasn't varied for this case."], "reacting_bonds": {"site_and_mechanism": "with the molecule's Ga brought to a Mo atom bonded to ten Mo, and its C to a Mo atom bonded to ten Mo", "bonds_to_break": ["Ga65–C66"], "pairs_that_the_search_drew_together": ["Ga65–Mo52", "C66–Mo64"]}, "outcome": "One saddle was found on the path.", "values": [{"quantity": "barrier", "definition": "The energy of the saddle less that of the adsorbed complex. The path itself starts 0.04 eV above the latter, and no barrier between those two was calculated.", "eV": {"r²SCAN+rVV10": 0.11, "rev-vdW-DF2": 0.09, "RPBE": 0.07}, "agreement": "The slab's 2 methods with dispersion span 0.02 eV, or 18% of r²SCAN+rVV10's value.", "zero_point_term_to_add_eV": {"r²SCAN+rVV10": -0.01}}, {"quantity": "saddle's energy from the gas", "definition": "The energy of the saddle less that of the reactants apart. It's negative where the saddle lies below the gas's level.", "eV": {"r²SCAN+rVV10": -1.88, "rev-vdW-DF2": -1.56, "RPBE": -0.2}, "agreement": "The slab's 2 methods with dispersion agree on the sign, and span 0.32 eV, or 17% of r²SCAN+rVV10's value. RPBE, without dispersion, has the same sign as r²SCAN+rVV10.", "zero_point_term_to_add_eV": {"r²SCAN+rVV10": -0.03}}, {"quantity": "reverse barrier", "definition": "The energy of the saddle less that of the path's end.", "eV": {"r²SCAN+rVV10": 0.95, "rev-vdW-DF2": 0.96, "RPBE": 1.0}, "agreement": "The slab's 2 methods with dispersion span 0.01 eV, or 1% of r²SCAN+rVV10's value.", "zero_point_term_to_add_eV": {"r²SCAN+rVV10": 0.01}}, {"quantity": "adsorption energy", "definition": "The energy of the adsorbed complex less that of the reactants apart. It's negative where the gas binds, before it reacts. Only places near the reacting sites were searched.", "eV": {"r²SCAN+rVV10": -1.99, "rev-vdW-DF2": -1.65, "RPBE": -0.27}, "agreement": "The slab's 2 methods with dispersion agree on the sign, and span 0.34 eV, or 17% of r²SCAN+rVV10's value. RPBE, without dispersion, has the same sign as r²SCAN+rVV10.", "zero_point_term_to_add_eV": {"r²SCAN+rVV10": -0.02}}, {"quantity": "reaction energy", "definition": "The energy of the path's end less that of the reactants apart. It's negative where the step releases energy. The product is the minimum in which this path ends, and may not be the lowest.", "eV": {"r²SCAN+rVV10": -2.83, "rev-vdW-DF2": -2.52, "RPBE": -1.2}, "agreement": "The slab's 2 methods with dispersion agree on the sign, and span 0.31 eV, or 11% of r²SCAN+rVV10's value. RPBE, without dispersion, has the same sign as r²SCAN+rVV10.", "zero_point_term_to_add_eV": {"r²SCAN+rVV10": -0.04}}], "rate_constants": {"about": "log₁₀ of rates in s⁻¹ over one saddle at one site, by harmonic transition-state theory. Each takes its method's energies, and r²SCAN+rVV10's quantum vibrations of the atoms that the zero-point terms cover, with those under 50 cm⁻¹ raised to that. The spread is that of the methods with dispersion. It isn't the whole error, since tunnelling, other paths, anharmonic motion and the other atoms' entropy are left out. None is given where a barrier is too low for the theory, or from a molecule that the method binds by under 3kT. They haven't been checked against measurements, and aren't rates of growth or etching.", "tables": [{"of": "From the adsorbed complex over the saddle. The molecule can desorb instead, so this doesn't rank gases by how readily they react.", "rates": [{"celsius": 100, "log10_per_second": {"r²SCAN+rVV10": 11.6, "rev-vdW-DF2": 11.8, "RPBE": null}, "spread_in_decades": 0.2}, {"celsius": 200, "log10_per_second": {"r²SCAN+rVV10": 11.9, "rev-vdW-DF2": null, "RPBE": null}}, {"celsius": 300, "log10_per_second": {"r²SCAN+rVV10": 12.2, "rev-vdW-DF2": null, "RPBE": null}}]}, {"of": "Backwards from the path's end over the saddle.", "rates": [{"celsius": 100, "log10_per_second": {"r²SCAN+rVV10": -0.7, "rev-vdW-DF2": -0.8, "RPBE": -1.3}, "spread_in_decades": 0.1}, {"celsius": 200, "log10_per_second": {"r²SCAN+rVV10": 2.1, "rev-vdW-DF2": 2.0, "RPBE": 1.6}, "spread_in_decades": 0.1}, {"celsius": 300, "log10_per_second": {"r²SCAN+rVV10": 3.9, "rev-vdW-DF2": 3.8, "RPBE": 3.5}, "spread_in_decades": 0.1}, {"celsius": 400, "log10_per_second": {"r²SCAN+rVV10": 5.2, "rev-vdW-DF2": 5.1, "RPBE": 4.8}, "spread_in_decades": 0.1}]}]}, "notes": ["Where two minima follow each other on the path, the saddle between them wasn't located. They can differ in conformation or in bonding.", "A separate search over sites and conformers found no product of this equation alone that lies more than 0.05 eV below this path's."], "states": {"about": "All of these are r²SCAN+rVV10's, unless a key names another method. An atom's number is its place in the cell, and a bonded neighbour is any atom within about 1.3 times the sum of the covalent radii, which at a saddle can be a mere contact. Energies count from the surface before the step, with any arriving gas far away. An imaginary wavenumber is from DFT's curvature along a direction that the optimiser's model gave, so its size is a lower limit. Where a molecule has no bound empty level, its LUMO is a state of its box. A d band's centre is taken from 10 eV below the Fermi level to 5 eV above. The dipole is the whole cell's, and is positive where its positive end is on top.", "in_order": [{"state": "the surface before the step", "is": "a minimum", "bonded_neighbours_Å": {"Mo52": "10 Mo at 2.65 to 3.14", "Mo64": "10 Mo at 2.65 to 3.15"}, "bader_charges_e": {"Mo52": -0.07, "Mo64": -0.07}, "work_function_eV": 4.74, "d_band_centres_from_the_fermi_level_eV": {"Mo52": -0.34, "Mo64": -0.34}, "dipole_e_Å": 0.08}, {"state": "the arriving gas", "is": "a molecule of GaC₃H₉", "lengths_Å": {"Ga65–C66": 1.96}, "bonded_neighbours_Å": {"Ga65": "C66 1.96, C70 1.96, C74 1.96", "C66": "H69 1.09, H67 1.09, H68 1.09, Ga65 1.96"}, "bader_charges_e": {"Ga65": 1.31, "C66": -0.41}, "homo_lumo_gap_eV": {"r²SCAN+rVV10": 5.43}}, {"state": "the adsorbed complex", "is": "a minimum off the path, the lowest that was found with the gas whole, which may lie at another site", "energy_eV": -1.99, "lengths_Å": {"Ga65–C66": 2.01, "Ga65–Mo56": 2.7, "Ga65–Mo53": 2.72}, "bonded_neighbours_Å": {"Mo53": "C74 2.69, 10 Mo at 2.70 to 3.26, Ga65 2.72", "Mo56": "H72 2.16, C70 2.58, Ga65 2.70, 10 Mo at 2.71 to 3.18", "Ga65": "C74 2.01, C66 2.01, C70 2.03, Mo56 2.70, Mo53 2.72, Mo52 2.72", "C66": "H68 1.09, H69 1.09, H67 1.12, Ga65 2.01, Mo52 2.69"}, "bader_charges_e": {"Mo53": 0.11, "Mo56": 0.16, "Ga65": 0.88, "C66": -0.47, "sum over the atoms from the gas": -0.53}, "work_function_eV": 4.08, "dipole_e_Å": 0.47, "other_bonds_since_the_reactants": "Mo52–C66, Mo53–Ga65, Mo53–C74, Mo56–Ga65, Mo56–C70 and Mo56–H72 formed"}, {"state": "the path's start", "is": "a minimum", "energy_eV": -1.96, "lengths_Å": {"Ga65–C66": 1.98, "Ga65–Mo52": 2.76, "C66–Mo64": 3.67}, "other_bonds_since_the_reactants": "Mo52–C74, Mo52–H75, Mo63–Ga65, Mo63–C70, Mo63–H73 and Mo64–Ga65 formed"}, {"state": "intermediate 1", "is": "a minimum", "energy_eV": -1.88, "lengths_Å": {"Ga65–C66": 2.1, "Ga65–Mo52": 2.7, "C66–Mo64": 2.6}, "other_bonds_since_the_reactants": "Mo63–Ga65 and Mo64–Ga65 formed"}, {"state": "the saddle", "is": "a saddle", "energy_eV": -1.88, "lengths_Å": {"Ga65–C66": 2.21, "Ga65–Mo52": 2.69, "C66–Mo64": 2.44}, "imaginary_wavenumber_per_cm": 47, "bonded_neighbours_Å": {"Mo52": "10 Mo at 2.68 to 3.26, Ga65 2.69", "Mo64": "C66 2.44, Ga65 2.65, 10 Mo at 2.69 to 3.18", "Ga65": "C74 2.00, C70 2.00, C66 2.21, Mo64 2.65, Mo63 2.69, Mo52 2.69", "C66": "H67 1.09, H69 1.09, H68 1.11, Ga65 2.21, Mo64 2.44"}, "bader_charges_e": {"Mo52": 0.09, "Mo64": 0.23, "Ga65": 0.82, "C66": -0.47, "sum over the atoms from the gas": -0.54}, "work_function_eV": 4.06, "dipole_e_Å": 0.49, "other_bonds_since_the_reactants": "Mo63–Ga65 and Mo64–Ga65 formed"}, {"state": "the path's end", "is": "a minimum", "energy_eV": -2.83, "lengths_Å": {"Ga65–C66": 3.92, "Ga65–Mo52": 2.63, "C66–Mo64": 2.31}, "bonded_neighbours_Å": {"Mo52": "Ga65 2.63, 10 Mo at 2.65 to 3.23", "Mo64": "C66 2.31, 10 Mo at 2.68 to 3.17, Ga65 3.13", "Ga65": "C74 1.97, C70 2.05, Mo63 2.61, Mo52 2.63, Mo51 2.97, Mo64 3.13", "C66": "H68 1.11, H67 1.12, H69 1.12, Mo64 2.31, Mo61 2.41, Mo60 2.42"}, "bader_charges_e": {"Mo52": -0.02, "Mo64": 0.25, "Ga65": 0.51, "C66": -0.57, "sum over the atoms from the gas": -0.86}, "work_function_eV": 4.2, "dipole_e_Å": 0.4, "other_bonds_since_the_reactants": "Mo51–Ga65, Mo60–C66, Mo61–C66, Mo63–Ga65, Mo63–C70 and Mo64–Ga65 formed"}]}, "structures": {"about": "Positions in Å of the reacting groups and the atoms that hold them, with the vacuum along +z. The slab is periodic in its plane, so two bonded atoms may be printed a cell apart. The minima and saddles are r²SCAN+rVV10's.", "the path's start": "Mo51 5.47 -0.02 12.55; Mo52 4.53 2.60 12.73; Mo60 -0.90 2.56 12.58; Mo61 0.91 5.13 12.58; Mo63 2.69 -0.01 12.73; Mo64 1.81 2.57 12.57; Ga65 3.01 1.72 14.86; C66 1.86 2.54 16.24; H67 1.86 3.62 16.15; H68 2.25 2.26 17.23; H69 0.83 2.18 16.15; C70 3.03 -0.34 15.18; H71 2.22 -0.45 15.90; H72 4.00 -0.51 15.67; H73 2.89 -1.23 14.51; C74 4.96 2.38 15.18; H75 5.75 2.81 14.51; H76 4.80 3.19 15.90; H77 5.44 1.53 15.66", "the saddle": "Mo51 5.47 -0.02 12.57; Mo52 4.58 2.61 12.66; Mo60 -0.93 2.57 12.58; Mo61 0.90 5.15 12.58; Mo63 2.70 -0.06 12.66; Mo64 1.77 2.60 12.66; Ga65 3.13 1.63 14.71; C66 1.35 2.89 15.04; H67 1.36 3.99 15.09; H68 1.75 2.60 16.03; H69 0.32 2.52 15.09; C70 2.71 -0.16 15.46; H71 1.81 -0.07 16.08; H72 3.56 -0.48 16.06; H73 2.49 -1.01 14.78; C74 4.68 2.64 15.46; H75 5.41 3.13 14.78; H76 4.29 3.45 16.08; H77 5.27 1.94 16.06", "the path's end": "Mo51 5.46 0.00 12.59; Mo52 4.56 2.61 12.59; Mo60 -0.89 2.59 12.62; Mo61 0.89 5.11 12.63; Mo63 2.69 -0.02 12.73; Mo64 1.85 2.55 12.64; Ga65 3.80 1.25 14.71; C66 0.57 3.45 14.35; H67 0.60 4.50 14.73; H68 1.33 2.92 14.95; H69 -0.41 3.06 14.72; C70 2.56 -0.26 15.33; H71 1.80 0.24 15.93; H72 3.24 -0.83 15.97; H73 2.03 -1.01 14.72; C74 4.43 2.21 16.32; H75 4.99 3.10 16.06; H76 3.58 2.47 16.94; H77 5.08 1.53 16.88"}, "run_times": ["search for the step's paths with the learned potential PET-MAD and D3(BJ) (77 atoms): 2,848 s on 16 vCPUs (AMD EPYC).", "first guesses at the step's saddles with the learned potential PET-MAD and D3(BJ) (77 atoms): 269 s on 16 vCPUs (Intel Xeon).", "searches for saddles and their ends with a learned potential, and not DFT, 3 runs (77 atoms): 15 to 123 s each on one shared H100.", "turning groups about their bonds, with no energies: 2 s on 4 vCPUs (AMD EPYC).", "relaxations with a learned potential, and not DFT, 2 runs (77 atoms): 31 to 44 s each on one shared H100.", "checks of the proposed structures with the learned potential PET-MAD and D3(BJ), 2 runs (77 atoms): 19 to 75 s each on 8 vCPUs (AMD EPYC, Intel Xeon).", "r²SCAN+rVV10 relaxation in our DFT code, with the learned potential PET-MAD choosing the steps, 9 runs (64 to 77 atoms): 136 to 1,183 s each on 16 vCPUs (AMD EPYC, Intel Xeon).", "r²SCAN+rVV10 single point in our DFT code, with a search for lower electronic states, 13 runs (64 to 77 atoms): 490 to 1,160 s each on 16 vCPUs (AMD EPYC, Intel Xeon, Intel Xeon 6975P-C).", "r²SCAN+rVV10 relaxation of a molecule in our DFT code, with the learned potential PET-MAD choosing the steps (13 atoms): 26 s on 8 vCPUs (AMD EPYC).", "r²SCAN+rVV10 single point of a molecule in our DFT code, with a search for lower electronic states (13 atoms): 27 s on 8 vCPUs (AMD EPYC).", "r²SCAN+rVV10 search for saddles and their ends in our DFT code, with the learned potential PET-MAD choosing the steps (77 atoms): 5,367 s on 16 vCPUs (AMD EPYC).", "search for the lowest product with the learned potential PET-MAD and D3(BJ) (77 atoms): 336 s on 16 vCPUs (AMD EPYC).", "rev-vdW-DF2 single point of a molecule in our DFT code, with a search for lower electronic states (13 atoms): 32 s on 8 vCPUs (Intel Xeon).", "RPBE single point of a molecule in our DFT code, with a search for lower electronic states (13 atoms): 15 s on 8 vCPUs (AMD EPYC).", "rev-vdW-DF2 single point in our DFT code, with a search for lower electronic states (64 atoms): 246 s on 16 vCPUs (AMD EPYC).", "RPBE single point in our DFT code, with a search for lower electronic states (64 atoms): 235 s on 16 vCPUs (AMD EPYC).", "rev-vdW-DF2 single points on 3 structures in our DFT code, with a search for lower electronic states (77 atoms): 2,144 s on 16 vCPUs (Intel Xeon).", "RPBE single points on 3 structures in our DFT code, with a search for lower electronic states (77 atoms): 1,387 s on 16 vCPUs (Intel Xeon).", "r²SCAN+rVV10 force constants by finite differences in our DFT code, 4 runs (64 to 77 atoms): 388 to 4,343 s each on 16 vCPUs (AMD EPYC, Intel Xeon).", "r²SCAN+rVV10 force constants by finite differences in our DFT code (13 atoms): 409 s on 8 vCPUs (Intel Xeon)."]}